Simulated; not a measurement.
{"material": "amorphous SiO₂/largely crystalline HfO₂ with an oxide layer of 50% Ce and 50% Li", "family": "dipole layers between amorphous silica and largely crystalline hafnia", "design": {"dopant": "Li", "codopant": "Ce", "share": 50}, "added_cations_1e14_per_cm2": {"Ce": 3.63, "Li": 3.63}, "method": "Learned potentials made this structure. NEP89 quenched the two films, and PET-MAD relaxed them, and then, with every mass set to 25 u, melted the middle of the stack at 5000 K, held it at 3200 K for 4.5 ps, cooled it to 1400 K in 9 ps and then to 100 K, and relaxed it. r²SCAN at 500 eV (PAW, Γ point, dipole correction) then relaxed it for up to 12 steps, towards 0.12 eV/Å. Atoms tagged 0 stayed where the potentials put them, and those tagged 2 moved as one body. The undoped stacks' and crystalline oxides' values were calculated beforehand in the DFT code, with the same PAW files. A threshold shift is the vacuum step of a blank, which is the same stack with a layer of HfO₂, less this stack's.", "check_against_measurements": "This method missed its check: for six elements, differences between mean shifts were 0.32 V off, where 0.25 was allowed and predicting no change gives 0.44. That supports a large change's direction, and not its size. The other quantities are unchecked. No measured shift was compared for Ce. No measured shift was compared for Li.", "limits": "There is no silicon channel, gate metal or fixed charge, and the layer was put at the interface by hand. The potentials have no explicit long-range electrostatics. PET-MAD's energies favour large dipoles more than r²SCAN's do, so it probably exaggerates differences between layers. The slab's free faces can set its gap. The melt's height is fixed by an assumed volume for each oxide, which the added thickness mostly repeats.", "note": "This is one small glass. Its step scatters from glass to glass by 0.6 to 1.2 V, depending on the layer, so only the mean of many is a prediction. A state's shares are as the DFT code divides it among the atoms, and another division would give other shares.", "zero_of_the_shifts": "The blank only adds HfO₂ to HfO₂, which should shift nothing, yet its vacuum step lies 0.26 ± 0.05 V from that of the stack with no layer, for an unknown cause. So the zero of these shifts is unsure by about that much, and those from the blank were mostly more negative than the measured ones.", "threshold_shift_of_all_cells_V": {"mean": -0.729, "standard_error": 0.064, "cells": 121, "mean_from_the_stack_with_no_layer": -0.467}, "r2SCAN": {"vacuum_step_hafnia_less_silica_eV": -1.449, "slab_gap_eV": 0.961, "highest_filled_state_shares": {"Si": 0.0, "O": 0.95, "Hf": 0.05, "Ce": 0.0, "Li": 0.0}, "lowest_empty_state_shares": {"Si": 0.0, "O": 0.03, "Hf": 0.0, "Ce": 0.96, "Li": 0.0}, "threshold_shift_V": -0.483, "largest_force_left_eV_per_angstrom": 0.08, "dopants": {"Ce": {"effective_coordination_number": 4.97, "oxygen_bond_angstrom": 2.224, "share_of_its_oxygens_on_Si": 0.4, "share_of_its_oxygens_on_Hf": 0.75}, "Li": {"effective_coordination_number": 2.66, "oxygen_bond_angstrom": 1.918, "share_of_its_oxygens_on_Si": 0.5, "share_of_its_oxygens_on_Hf": 0.7}}, "Si_O_Si_bridges": 39, "oxygens_on_one_Si": 18, "O_O_bonds": 0}, "structure_from_the_learned_potentials": {"cell_angstrom": [10.5, 10.5, 28.0], "elements": "Si O O O O Si Si O O O Si O Si O O Si Si O Si Si O O O O O O O Si O O Si O O O O O O O Si O Si Si O O Si O Si O O O O Si O O O O Si O O O Si O O Si O O Si O O Si Si Si O Hf Hf O O O O O O O O Hf O Hf O O O O O Hf O Hf O Hf O O O O O Hf Hf O O Hf Hf O O O O O Hf Hf O O O O Hf Hf O O O O Hf Hf O O O O Hf Hf O O Hf Hf O Hf Hf O O O Hf O O Ce Li Ce O O Li O O O O O O Li Ce Li Ce O", "tags": "000001011011011100101010101100101100001101100101011011011110000110100100221222121111112221212121122121112212111222111122122112111222222112212211111111111111111111", "positions_angstrom": [[2.89, 8.423, 5.641], [7.888, 6.806, 5.989], [8.286, 2.009, 6.967], [9.665, 8.575, 5.493], [4.387, 8.602, 5.066], [8.665, 7.139, 17.494], [6.776, 9.222, 8.522], [4.074, 3.344, 9.634], [9.178, 4.329, 12.98], [8.072, 8.752, 7.659], [9.773, 7.573, 11.23], [10.121, 6.293, 10.294], [1.938, 3.24, 6.708], [7.511, 0.042, 9.201], [8.928, 2.288, 14.586], [9.182, 5.1, 9.687], [1.843, 8.073, 8.182], [3.144, 2.26, 6.228], [8.168, 5.437, 12.33], [1.388, 6.0, 6.183], [6.068, 2.102, 10.469], [4.971, 0.527, 5.476], [2.033, 10.23, 11.666], [1.742, 9.541, 5.284], [6.913, 5.353, 13.344], [8.966, 5.626, 8.177], [8.744, 6.986, 12.38], [9.972, 3.521, 14.17], [0.643, 9.047, 7.641], [0.4, 2.81, 6.404], [10.392, 2.09, 9.886], [2.182, 4.626, 5.945], [5.969, 7.847, 12.372], [1.471, 6.085, 14.284], [7.006, 9.18, 5.231], [5.868, 2.868, 5.92], [1.496, 6.551, 7.714], [10.315, 5.756, 5.885], [2.007, 8.667, 11.375], [6.258, 8.393, 9.813], [8.16, 8.385, 6.064], [8.484, 10.313, 10.478], [9.241, 8.863, 10.383], [10.125, 0.452, 6.013], [8.85, 5.644, 6.554], [1.412, 2.299, 10.414], [0.329, 9.528, 6.103], [2.144, 8.194, 9.769], [4.987, 1.571, 7.98], [9.996, 4.448, 15.534], [2.251, 4.772, 10.78], [9.874, 1.693, 6.985], [9.469, 1.074, 10.828], [3.088, 7.714, 12.145], [2.157, 7.042, 5.206], [4.867, 10.101, 11.316], [6.062, 9.046, 11.332], [5.253, 3.856, 16.145], [7.927, 5.086, 10.757], [5.635, 9.435, 7.396], [4.702, 1.822, 6.387], [6.578, 3.609, 8.282], [3.113, 8.473, 7.258], [4.231, 5.14, 16.104], [0.6, 8.07, 11.943], [1.97, 3.516, 8.293], [2.455, 3.518, 9.845], [10.328, 1.296, 8.47], [8.047, 4.34, 6.09], [5.463, 2.673, 9.11], [7.188, 3.207, 6.812], [5.518, 9.542, 5.782], [3.618, 2.162, 21.107], [0.118, 0.692, 22.5], [1.876, 2.683, 17.095], [7.114, 2.162, 21.111], [5.363, 4.65, 22.876], [5.369, 7.091, 22.927], [5.308, 8.418, 19.314], [5.37, 9.899, 22.873], [8.281, 0.58, 18.289], [8.396, 5.709, 18.253], [0.806, 4.407, 17.77], [4.133, 8.108, 17.581], [0.244, 9.983, 18.184], [8.608, 1.099, 16.324], [0.115, 4.69, 20.92], [0.112, 7.413, 21.114], [0.123, 9.941, 20.915], [8.355, 8.279, 18.63], [1.87, 9.896, 22.871], [4.99, 1.456, 12.043], [3.615, 4.691, 20.921], [3.407, 0.343, 18.906], [0.116, 2.165, 21.113], [9.311, 4.014, 17.77], [9.579, 10.111, 15.586], [3.616, 7.411, 21.117], [8.864, 4.65, 22.875], [1.871, 9.227, 14.393], [7.12, 7.409, 21.108], [10.196, 1.09, 19.146], [5.72, 2.5, 17.768], [5.43, 0.724, 18.862], [1.87, 1.838, 22.923], [3.619, 0.692, 22.498], [2.902, 7.458, 14.168], [8.862, 7.094, 22.934], [3.614, 10.101, 16.956], [7.424, 10.023, 11.706], [7.696, 3.179, 16.878], [3.622, 9.936, 20.916], [7.116, 5.943, 22.504], [8.864, 3.28, 21.402], [5.61, 3.606, 19.28], [2.386, 7.392, 16.413], [10.231, 2.046, 17.249], [6.484, 1.221, 16.082], [7.115, 0.694, 22.502], [8.866, 8.53, 21.399], [2.668, 8.908, 18.856], [1.864, 4.646, 22.875], [8.87, 9.902, 22.867], [9.073, 2.918, 19.363], [5.137, 10.299, 15.444], [1.865, 8.527, 21.399], [7.748, 7.087, 16.146], [10.221, 7.185, 16.943], [6.46, 2.024, 13.277], [5.364, 1.843, 22.93], [5.365, 3.282, 21.402], [5.369, 8.528, 21.4], [1.86, 7.088, 22.929], [7.117, 9.939, 20.919], [0.111, 5.942, 22.505], [6.84, 9.65, 18.707], [1.703, 1.647, 19.0], [1.867, 3.28, 21.4], [3.613, 5.941, 22.507], [6.758, 9.61, 14.415], [8.864, 1.842, 22.929], [7.117, 4.687, 20.92], [1.065, 5.822, 16.195], [0.853, 2.999, 13.59], [9.744, 3.58, 9.709], [6.526, 7.522, 14.439], [2.056, 4.088, 12.538], [1.018, 9.437, 16.395], [4.35, 5.878, 14.66], [4.61, 6.141, 17.322], [6.607, 5.286, 19.229], [2.742, 4.44, 16.234], [3.331, 2.438, 12.366], [4.511, 8.347, 15.152], [4.181, 0.569, 13.896], [1.746, 1.306, 15.677], [5.995, 9.079, 17.022], [7.679, 0.385, 13.38], [2.043, 1.002, 13.455], [3.109, 6.335, 10.774], [6.863, 3.468, 14.641], [3.724, 2.149, 17.62]]}, "structure_after_r2SCAN": {"cell_angstrom": [10.5, 10.5, 28.0], "elements": "Si O O O O Si Si O O O Si O Si O O Si Si O Si Si O O O O O O O Si O O Si O O O O O O O Si O Si Si O O Si O Si O O O O Si O O O O Si O O O Si O O Si O O Si O O Si Si Si O Hf Hf O O O O O O O O Hf O Hf O O O O O Hf O Hf O Hf O O O O O Hf Hf O O Hf Hf O O O O O Hf Hf O O O O Hf Hf O O O O Hf Hf O O O O Hf Hf O O Hf Hf O Hf Hf O O O Hf O O Ce Li Ce O O Li O O O O O O Li Ce Li Ce O", "tags": "000001011011011100101010101100101100001101100101011011011110000110100100221222121111112221212121122121112212111222111122122112111222222112212211111111111111111111", "positions_angstrom": [[2.89, 8.423, 5.641], [7.888, 6.806, 5.989], [8.286, 2.009, 6.967], [9.665, 8.575, 5.493], [4.387, 8.602, 5.066], [8.895, 7.146, 17.441], [6.776, 9.222, 8.522], [4.101, 3.382, 9.598], [9.324, 4.385, 12.97], [8.072, 8.752, 7.659], [9.85, 7.607, 11.197], [10.186, 6.319, 10.268], [1.938, 3.24, 6.708], [7.524, 0.048, 9.186], [9.13, 2.315, 14.502], [9.242, 5.119, 9.677], [1.843, 8.073, 8.182], [3.144, 2.26, 6.228], [8.289, 5.477, 12.323], [1.388, 6.0, 6.183], [6.094, 2.09, 10.434], [4.971, 0.527, 5.476], [2.114, 10.24, 11.636], [1.742, 9.541, 5.284], [7.062, 5.374, 13.371], [8.966, 5.626, 8.177], [8.838, 7.024, 12.366], [10.157, 3.572, 14.124], [0.643, 9.047, 7.641], [0.4, 2.81, 6.404], [10.422, 2.099, 9.877], [2.182, 4.626, 5.945], [6.058, 7.821, 12.385], [1.663, 6.105, 14.241], [7.006, 9.18, 5.231], [5.868, 2.868, 5.92], [1.496, 6.551, 7.714], [10.315, 5.756, 5.885], [2.076, 8.677, 11.35], [6.283, 8.39, 9.819], [8.16, 8.385, 6.064], [8.526, 10.317, 10.438], [9.308, 8.882, 10.34], [10.125, 0.452, 6.013], [8.85, 5.644, 6.554], [1.446, 2.285, 10.402], [0.329, 9.528, 6.103], [2.171, 8.19, 9.757], [4.987, 1.571, 7.98], [10.193, 4.473, 15.496], [2.287, 4.768, 10.771], [9.874, 1.693, 6.985], [9.491, 1.089, 10.822], [3.17, 7.718, 12.086], [2.157, 7.042, 5.206], [4.931, 10.079, 11.372], [6.129, 9.024, 11.346], [5.474, 3.884, 16.059], [8.003, 5.108, 10.768], [5.635, 9.435, 7.396], [4.702, 1.822, 6.387], [6.578, 3.609, 8.282], [3.113, 8.473, 7.258], [4.449, 5.166, 16.02], [0.665, 8.109, 11.934], [1.97, 3.516, 8.293], [2.482, 3.511, 9.834], [10.328, 1.296, 8.47], [8.047, 4.34, 6.09], [5.47, 2.677, 9.091], [7.188, 3.207, 6.812], [5.518, 9.542, 5.782], [3.828, 2.213, 21.023], [0.328, 0.743, 22.416], [2.099, 2.7, 17.037], [7.324, 2.213, 21.027], [5.573, 4.7, 22.792], [5.579, 7.142, 22.843], [5.497, 8.482, 19.23], [5.58, 9.95, 22.789], [8.468, 0.618, 18.2], [8.634, 5.727, 18.216], [1.028, 4.424, 17.708], [4.333, 8.137, 17.515], [0.363, 9.976, 18.116], [8.842, 1.11, 16.247], [0.325, 4.741, 20.835], [0.322, 7.464, 21.03], [0.333, 9.992, 20.831], [8.557, 8.3, 18.548], [2.08, 9.947, 22.786], [5.113, 1.442, 12.044], [3.825, 4.742, 20.837], [3.641, 0.373, 18.839], [0.326, 2.216, 21.029], [9.533, 4.033, 17.712], [9.813, 10.157, 15.48], [3.826, 7.462, 21.033], [9.074, 4.7, 22.791], [2.044, 9.229, 14.353], [7.33, 7.46, 21.024], [10.398, 1.099, 19.079], [5.952, 2.53, 17.71], [5.662, 0.76, 18.774], [2.08, 1.889, 22.839], [3.829, 0.743, 22.414], [3.088, 7.48, 14.109], [9.072, 7.145, 22.85], [3.831, 10.129, 16.903], [7.488, 10.008, 11.68], [7.905, 3.244, 16.784], [3.832, 9.987, 20.832], [7.326, 5.994, 22.42], [9.074, 3.33, 21.318], [5.82, 3.66, 19.187], [2.592, 7.409, 16.362], [10.436, 2.075, 17.176], [6.717, 1.278, 15.982], [7.325, 0.745, 22.418], [9.076, 8.58, 21.315], [2.846, 8.951, 18.77], [2.074, 4.697, 22.791], [9.08, 9.953, 22.783], [9.274, 2.927, 19.282], [5.337, 10.358, 15.39], [2.075, 8.578, 21.315], [7.991, 7.073, 16.09], [10.45, 7.208, 16.904], [6.616, 2.062, 13.241], [5.574, 1.894, 22.845], [5.575, 3.332, 21.318], [5.579, 8.578, 21.316], [2.07, 7.139, 22.845], [7.326, 9.99, 20.834], [0.321, 5.993, 22.421], [7.056, 9.67, 18.619], [1.914, 1.62, 18.896], [2.077, 3.331, 21.315], [3.823, 5.992, 22.422], [6.912, 9.659, 14.334], [9.074, 1.893, 22.845], [7.327, 4.738, 20.836], [1.287, 5.84, 16.151], [1.038, 3.048, 13.561], [9.796, 3.597, 9.699], [6.682, 7.562, 14.454], [2.269, 4.094, 12.527], [1.233, 9.43, 16.373], [4.546, 5.908, 14.58], [4.865, 6.182, 17.211], [6.826, 5.33, 19.145], [2.966, 4.468, 16.17], [3.449, 2.423, 12.294], [4.676, 8.409, 15.097], [4.3, 0.629, 13.9], [1.945, 1.312, 15.641], [6.21, 9.097, 16.929], [7.85, 0.428, 13.309], [2.158, 1.011, 13.424], [3.154, 6.335, 10.706], [7.094, 3.485, 14.604], [3.955, 2.185, 17.544]]}, "run_times": ["melt and quench of 2 cells with the learned potential PET-MAD, 64 runs (162 atoms): 2,129 to 5,358 s each on 4 vCPUs (AMD EPYC, Intel Xeon).", "r²SCAN relaxation, 128 runs (162 atoms): 332 to 5,263 s each on 16 vCPUs (AMD EPYC, Intel Xeon).", "HSE06 single point, 4 runs (162 atoms): 456 to 1,578 s each on 16 vCPUs (AMD EPYC, Intel Xeon)."]}